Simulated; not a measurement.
{"formula": "LaCuAg2", "space_group": "C2/c", "property": "optical response and colour of a metal", "method": {"name": "r²SCAN", "program": "dft", "known_error": "In our tests on 21 metals, its reflectance near 633 nm missed the measured one by 4 percentage points in the median, but by 19 to 28 in copper, TiN and AuAl₂, and in an earlier test by 38 in VN."}, "notes": ["The spectrum is that of independent particles, without local fields or spin–orbit coupling. The free electrons' damping isn't calculated, but taken as 0.1 eV. The transitions between bands are smeared by 0.1 eV, and their lifetimes, which would smooth peaks and dips, are left out.", "A reflectance is a flat surface's at normal incidence, and the colour is that of its mirror reflection in daylight. They and ε are means over polarisations. The film is free-standing and has that mean ε, and the sunlight is AM1.5G. The sphere is far smaller than the wavelength, and a value for a range is a mean over photon energy. The dip is the lowest clear local minimum from 390 to 750 nm, and its place is only rough.", "r²SCAN puts the filled d bands of Cu and Ag too high, so any transitions from them begin too low, in a true metal by some tenths of an eV. r²SCAN misplaces the f levels of La, so the transitions from or to them are unreliable.", "The lowest plasmon is taken as the first energy at which ε₁ rises through zero with an ε₂ under 2, or under 5 if that zero is sharp. The strongest peak of energy loss can lie far higher. Over 8 eV ε₁ often grazes zero, so the plasmon can be many eV wide, and another zero could have counted. Its energy hasn't been tested against measurement."], "values": {"unscreened_plasma_energy_of_free_electrons_eV": 3.25, "least_unscreened_plasma_energy_over_polarisations_eV": 2.8, "polarisation_of_plasmon_and_onset": "in the direction in which the crystal conducts best", "lowest_plasmon_eV": 10.03, "interband_onset_eV": null, "reflectance_percent": {"450 nm": 45, "550 nm": 50, "633 nm": 53, "650 nm": 52}, "permittivity_at_633_nm": {"ε1": -1.3, "ε2": 16}, "dip_in_reflectance": {"wavelength_nm": 410, "reflectance_percent": 43}, "interband_ε2": {"0.5 eV": 62, "0.75 eV": 37, "1 eV": 30, "1.25 eV": 22, "1.5 eV": 17, "2 eV": 16, "3 eV": 10, "5 eV": 6.1}, "plasmonic_quality_−ε1/ε2_at_633_nm": 0.08, "colour_CIELAB": {"L*": 76, "a*": 0, "b*": 6, "C*": 6}, "sunlight_absorbed_by_an_opaque_piece_percent": 44, "daylight_through_a_10_nm_film_percent": 31, "width_of_hyperbolic_range_eV": 0.0, "absorption_of_a_small_sphere_in_water_um2_per_um3": {"400 to 700 nm": 20, "700 to 1350 nm": 6.8}, "mean_interband_ε2_from_800_to_2500_nm": 31}, "structure": {"cell": {"a": 5.447, "b": 13.267, "c": 5.349, "beta": 120.11}, "sites": [["La", "4e", 0, 0.114, 0.25], ["Cu", "4e", 0, 0.4977, 0.25], ["Ag", "8f", 0.1696, 0.3356, 0.086]], "relaxed_in": "r²SCAN", "starting_structure": "a calculated one from the Alexandria database"}, "ground_state": {"method": "r²SCAN", "program": "dft", "energy_above_hull_meV_per_atom": 38, "magnetic_order": "none"}, "notes_on_the_results": {"notes": ["The free electrons' plasma energy is 3.25 eV (3.7 at 3° from c, 3.1 along b and 2.8 nearly perpendicular to the bc plane). The plasmon is given for light polarised in the direction in which the crystal conducts best. With the transitions between bands, the lowest plasmon lies at 10.03 eV, where that polarisation's ε₁ rises through zero and ε₂, with the free electrons' part, is 0.87.", "For light polarised in the direction in which the crystal conducts best, the ε₂ of the transitions between bands is already over 1 at 0.3 eV, the lowest energy that is looked at, so no onset is given. A clear window, in which it stays under 1 just above the plasmon, is looked for only where the plasmon lies under 5 eV.", "At 633 nm, by axis, ε is −4.1 + 16i at 3° from c, −2.3 + 16i along b and 2.4 + 18i nearly perpendicular to the bc plane. Depending on the polarisation, the reflectance runs from 50 to 55%, a contrast of 6 points by the unrounded values.", "The absorption of a small sphere of it in water has no strong, clear peak between 0.5 and 5 eV, but rises to 72 μm² per μm³ by 5 eV. The sphere's plasmon needs ε₁ near −3.5 and a small ε₂.", "From 2.38 eV to 3.52 eV, ε₁ is negative for one polarisation and positive for another, and that is the widest of several such stretches. But to count as hyperbolic it has to be larger in size than ε₂ in both, and no such range is 0.05 eV wide. Within that stretch it comes nearest at 2.88 eV, where ε is −2.5 + 9.7i along b and 3.2 + 10i perpendicular to the bc plane."]}, "run_times": {"this_property": ["r²SCAN single point with independent-particle optics (8 atoms, 384 k-points, 141 bands, k·p interpolation between the k-points): 4.1 min on 4 vCPUs (AMD EPYC)."]}}